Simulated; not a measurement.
{"formula": "DyZn12", "space_group": "I4/mmm", "property": "surface energy and work function", "of": {"face": "(1 0 1)", "terminations": ["Zn, with 4 Zn at 0.64 Å beneath it as cut", "Zn, with DyZn4 at 1.25 Å beneath it as cut"]}, "method": {"name": "r²SCAN on a slab", "program": "our DFT code", "known_error": "In our r²SCAN tests, work functions were 0.2 eV too low on average and up to 0.7 (37 faces of 16 crystals), and five elements' mean surface energies within 21% of measurement; compounds' are untested."}, "notes": ["The surface stress is rough: in our test on one face of a metal, it went from 0.8 to 1.9 N/m with the mesh and the thickness.", "The cut breaks 45.1 Zn–Zn (2.55 to 3.13 Å) and 15.8 Dy–Zn (3.10 to 3.35 Å) bonds per nm², for the two new faces together.", "The slab's two sides differ, so its energy and stress are their means, and any pair of numbers is in the order of the terminations.", "The slab is bare and stoichiometric. A learned potential (PET-OMat) chose its cut and starting positions, from which r²SCAN relaxed it, with its middle held. A reconstruction may have been missed, and no other thickness was tried.", "The remaining notes are on the crystal's structure and ground state.", "Dy is calculated as trivalent, with its 4f electrons held in the core, so their moment and levels are left out. Its PAW file is pslibrary's, regenerated with an added f projector that was set by agreement with VASP."], "structure": {"cell": {"a": 8.745, "c": 5.115}, "sites": [["Dy", "2a", 0, 0, 0], ["Zn", "8f", 0.25, 0.25, 0.25], ["Zn", "8i", 0.3544, 0, 0], ["Zn", "8j", 0.2823, 0.5, 0]], "relaxed_in": "r²SCAN", "starting_structure": "a calculated one from the Materials Project", "slab": {"atoms": 39, "thickness_A": 13.2, "surface_cell": {"a": 6.69, "b": 6.69, "gamma": 81.6}}}, "values": {"mean_surface_energy_J_per_m2": 1.08, "work_function_eV": [4.44, 4.07], "mean_tensile_surface_stress_averaged_over_directions_N_per_m": 0.7, "outer_atoms_move_out_from_slab_middle_A": [{"Zn": -0.46}, {"Zn": -0.43}]}, "ground_state": {"method": "r²SCAN", "program": "our DFT code", "energy_above_hull_meV_per_atom": 0, "magnetic_order_without_4f_moments": "none"}, "notes_on_the_results": {"notes": ["Another cut of this face gives 1.11 J/m², as the mean of its two sides."]}, "run_times": {"this_property": ["The learned potential PET-OMat, first guess at the structure, which DFT may not use (13 atoms): 8 s on 4 vCPUs (AMD EPYC).", "The learned potential PET-OMat, screening and relaxations of candidate slabs, 3 runs (at most 112 atoms): from 1.7 min (1 face) to 4.4 min (12 faces) on 16 vCPUs, summing to 7.9 min.", "Our DFT code, r²SCAN relaxation in a fixed cell, 8 runs (cell with vacuum): from 46 s (39 atoms, 36 k-points, 5 steps) to 3.9 min (78 atoms, 20 k-points, 5 steps) on 16 vCPUs, summing to 14 min.", "Our DFT code, r²SCAN single point, 15 runs: from 12 s (13 atoms, 11×11×11 k-mesh) to 4.1 min (39 atoms, 81 k-points, cell with vacuum) on 16 vCPUs, summing to 25 min.", "Together these used 13 vCPU-hours.", "These runs were for 8 cuts of its faces together."]}}